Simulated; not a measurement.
{"formula": "Y12ScC7", "space_group": "R-3", "property": "magnetic ground state among collinear orders", "method": {"name": "r²SCAN", "program": "dft", "known_error": "On metals with no moment on V to Ni or in an f shell in our tests, it told rightly whether a magnet has a net moment or is an antiferromagnet in 4 of 7, gave moments to 7 of 18 that have no magnetic order, and made weak magnets' moments several times too large. Its competing phases and elements may have used any of our builds. Put on one zero, their energies agreed within 0.13 meV per atom in nine of ten, but about one magnetic run in fifty ended in another state."}, "caution": "Some of these results are doubtful; see the notes after them.", "structure": {"cell": {"a": 13.069, "c": 8.795}, "sites": [["Y", "18f", 0.0331, 0.4453, 0.6581], ["Y", "18f", 0.0494, 0.884, 0.3223], ["Sc", "3a", 0, 0, 0], ["C", "3b", 0, 0, 0.5], ["C", "18f", 0.0534, 0.8723, 0.8341]], "relaxed_in": "r²SCAN", "starting_structure": "a calculated one from the Alexandria database"}, "values": {"magnetic_order": "ferromagnetic", "kind_of_order_is_decided_in_this_method": false, "net_moment_μB_per_formula_unit": 1.41, "magnetisation_T": 0.038, "spin_polarisation_at_fermi_level_percent": -37, "list_of_orders": [{"order": "parallel spins", "energy_meV_per_magnetic_atom": 0}, {"order": "no moments", "energy_meV_per_magnetic_atom": 2.3}]}, "ground_state": {"method": "r²SCAN", "program": "dft", "energy_above_hull_meV_per_atom": 69}, "notes_on_the_results": {"notes": ["By their coarse meshes of k-points, the list's energies can be several meV off.", "The polarisation is averaged over about 0.1 eV, and is negative since it favours the minority spin.", "The magnetic order is undecided, since the lowest states are too close to rank with confidence. One of them has no moments, and the values are for another. The moment lies between the atoms. DFT often gives a metal weak moments that the real one lacks, so this one's may not be real.", "This is the lowest state found from eight collinear starts. The list's distances and energies, per Y or Sc atom, are from rougher runs with fewer k-points, on the structure relaxed from parallel spins. With the full k-points, and relaxed only where that promised a gain, the best other state lies 2.6 meV per Y or Sc atom higher. Most of the moment lies outside the spheres of the atoms that count as magnetic, so these energies aren't couplings between those atoms' spins."]}}